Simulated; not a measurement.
{"formula": "Y6SbO12", "space_group": "R-3", "property": "surface energy and work function", "of": {"face": "(0 0 0 1)", "termination": "3 O, with 3 O at 0.40 Å and 3 Y at 0.87 Å beneath it as cut"}, "method": {"name": "r²SCAN on a slab", "program": "dft", "known_error": "In our r²SCAN tests on four faces of Fe and Ni, work functions were 0.25 to 1.0 eV too low, and Fe's mean surface energy matched measurement; other magnets' are untested."}, "notes": ["The slab was started in the crystal's magnetic order, and no other was tried at the face.", "The surface stress is rough: in our test on one face of a metal, it went from 0.8 to 1.9 N/m with the mesh and the thickness.", "The cut breaks 14.4 Y–O (2.31 to 2.34 Å) bonds per nm², for the two new faces together.", "The slab is bare and stoichiometric. A learned potential (PET-OMat) chose its cut and starting positions, from which r²SCAN relaxed it. A reconstruction may have been missed, and no other thickness was tried.", "The values leave out spin–orbit coupling.", "The remaining notes are on the crystal's structure and ground state.", "r²SCAN can give a metal moments that are too large, or that the real one lacks, and can choose the wrong order."], "caution": "The crystal's structure or ground state is in some doubt; see the notes after the results.", "values": {"surface_energy_J_per_m2": 0.95, "work_function_eV": 6.29, "tensile_surface_stress_averaged_over_directions_N_per_m": 2.0, "outer_atoms_move_out_from_slab_middle_A": {"O": -0.12}}, "structure": {"cell": {"a": 9.8, "c": 9.296}, "sites": [["Y", "18f", 0.0485, 0.259, 0.6501], ["Sb", "3a", 0, 0, 0], ["O", "18f", 0.0359, 0.2234, 0.4009], ["O", "18f", 0.0418, 0.1926, 0.8895]], "relaxed_in": "r²SCAN", "starting_structure": "a calculated one from the Alexandria database", "slab": {"atoms": 76, "thickness_A": 12.4, "surface_cell": {"a": 9.8, "b": 9.8, "gamma": 60.0}}}, "ground_state": {"method": "r²SCAN", "program": "dft", "energy_above_hull_meV_per_atom": 27, "magnetic_order": "ferromagnetic"}, "notes_on_the_results": {"notes": ["The remaining notes are on the crystal's structure and ground state.", "The ground state's Fermi level lies about 0.1 eV below a gap of about 4.3 eV, with 1 hole between them for every 19 atoms. The crystal's carriers and moments are those of holes in its anions' p bands. A functional without exact exchange spreads such holes too far, and so can a hybrid on the same symmetric structure. A real crystal would probably trap them, on single anions or in bonds between two, and not be a magnetic metal."]}, "run_times": {"this_property": ["The learned potential PET-OMat, first guess at the structure, which DFT may not use (19 atoms): 7 s on 4 vCPUs (AMD EPYC).", "The learned potential PET-OMat, screening and relaxations of candidate slabs, 6 runs: from 8 s (at most 96 atoms) to 4.4 min (at most 96 atoms, 13 faces) on 16 vCPUs, summing to 11 min.", "r²SCAN relaxation in a fixed cell, 3 runs (spin-polarised, cell with vacuum): from 60 s (76 atoms, 16 k-points, 5 steps) to 9.8 min (114 atoms, 12 k-points, 11 steps) on 16 vCPUs (AMD EPYC), summing to 21 min.", "r²SCAN single point, 6 runs (spin-polarised): from 83 s (76 atoms, 36 k-points, cell with vacuum) to 7.2 min (114 atoms, 24 k-points, cell with vacuum) on 16 vCPUs (AMD EPYC), summing to 21 min.", "r²SCAN single point with band energies (114 atoms, 24 k-points, bands at 14 k-points, spin-polarised, cell with vacuum): 6.9 min on 16 vCPUs (AMD EPYC).", "Together these used 16 vCPU-hours.", "These runs were for 3 cuts of its faces together."]}}